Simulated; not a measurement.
{"formula": "C10H12O14Y2", "space_group": "P-1", "property": "band gap", "method": {"name": "HSE06, without phonons or spin–orbit coupling, but for the values that name the coupling", "program": "dft"}, "notes": ["Coordinates of k are in the reciprocal axes of the conventional cell."], "values": {"band_gap_eV": 5.49, "gap_type": "direct", "valence_top_at": "zone-boundary point k = (0.5, 0, 0)", "conduction_bottom_at": "zone-boundary point k = (0.5, 0, 0)", "least_direct_gap_eV": 5.49, "band_gap_with_spin_orbit_eV": 5.49}, "structure": {"cell": {"a": 6.579, "b": 7.424, "c": 7.952, "alpha": 100.81, "beta": 102.55, "gamma": 100.72}, "sites": [["Y", "2i", 0.0375, 0.1162, 0.2988], ["H", "2i", 0.2061, 0.4861, 0.0632], ["H", "2i", 0.3686, 0.147, 0.0945], ["H", "2i", 0.3563, 0.6356, 0.9636], ["H", "2i", 0.4235, 0.6942, 0.3668], ["H", "2i", 0.4455, 0.4473, 0.7462], ["H", "2i", 0.5154, 0.2186, 0.291], ["C", "2i", 0.1215, 0.5371, 0.5162], ["C", "2i", 0.1485, 0.759, 0.0946], ["C", "2i", 0.2999, 0.6301, 0.0822], ["C", "2i", 0.3394, 0.1603, 0.7321], ["C", "2i", 0.4823, 0.6734, 0.2484], ["O", "2i", 0.0516, 0.7956, 0.9539], ["O", "2i", 0.12, 0.8227, 0.2433], ["O", "2i", 0.2014, 0.7018, 0.6127], ["O", "2i", 0.2029, 0.0919, 0.5814], ["O", "2i", 0.2191, 0.4288, 0.446], ["O", "2i", 0.3143, 0.0873, 0.859], ["O", "2i", 0.3664, 0.1773, 0.2192]], "relaxed_in": "r²SCAN+rVV10", "starting_structure": "a measured one from the Crystallography Open Database"}, "ground_state": {"method": "r²SCAN+rVV10", "program": "dft", "energy_above_hull_meV_per_atom": 83, "band_gap_eV": 4.12, "magnetic_order": "none"}, "notes_on_the_results": {"notes": ["The conduction bands are as low at the zone-boundary point k = (0.5, −0.5, 0), to within 0.01 eV.", "Spin–orbit coupling doesn't change the gap in r²SCAN on this structure, and so is taken not to change HSE06's."], "on_the_method": {"known_error": "In our tests on crystals other than halides to which it gave 4 to 6 eV, HSE06 missed 14 measured band gaps by 0.4 eV on average, nearly always too narrow, and 28 edges of absorption by as much, either way."}}, "run_times": {"this_property": ["HSE06 single point with band energies (38 atoms, 18 k-points, bands at 7 k-points): 33 s on 16 vCPUs (AMD EPYC).", "r²SCAN single point, 2 runs (38 atoms): 8 s (36 k-points) and 18 s (120 k-points) on 16 vCPUs (AMD EPYC).", "r²SCAN single point with band energies, 2 runs (38 atoms, 36 k-points): 9 s (bands at 29 k-points) and 20 s (bands at 140 k-points) on 16 vCPUs (AMD EPYC).", "r²SCAN+SOC single point with band energies (38 atoms, 36 k-points, with a search for the band edges over many further k-points): 23 s on 16 vCPUs (AMD EPYC).", "Together these used 30 vCPU-minutes.", "Of these, the runs added for a study of the band edges with spin–orbit coupling (methods run: r²SCAN, r²SCAN+SOC) used 21 vCPU-minutes.", "A calculation may also rest on runs that weren't added for it."]}}